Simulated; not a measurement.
{"formula": "Xe", "space_group": "P6_3/mmc", "property": "effective masses", "method": {"name": "r²SCAN+rVV10 without spin–orbit coupling or phonons, as the bare bands' conductivity masses, averaged over each edge's carriers at 300 K", "program": "The DFT code and BoltzTraP2 26.3.1"}, "notes": ["A carrier's mass is the harmonic mean over directions.", "The distance to the next band is the least at one k-point, among the states within 0.1 eV of the edge.", "Spin–orbit coupling on its heavy atoms can change the masses markedly.", "The remaining notes are on the crystal's structure and ground state.", "In a crystal of molecules, the gap in r²SCAN+rVV10 was typically 35 to 45% narrower than by G₀W₀ in our tests.", "With spin–orbit coupling a gap in r²SCAN+rVV10 is usually too narrow, so it needn't be nearer the real one than the gap without."], "caution": "Some of these results are doubtful; see the notes after them.", "structure": {"cell": {"a": 4.326, "c": 7.063}, "sites": [["Xe", "2c", "1/3", "2/3", 0.25]], "relaxed_in": "r²SCAN+rVV10", "starting_structure": "a calculated one from the Materials Project"}, "values": {"electron_mass_mₑ": 0.39, "electron_density_of_states_mass_mₑ": 0.38, "effective_density_of_conduction_states_at_300_K_per_cm3": 6e+18, "conduction_bottom_at": "Γ", "distance_to_the_next_conduction_band_eV": 1.35, "hole_mass_mₑ": 3.6, "hole_masses_by_direction_mₑ": {"in the ab plane": 3.8, "along c": 3.4}, "hole_density_of_states_mass_mₑ": 7.2, "effective_density_of_valence_states_at_300_K_per_cm3": 4.8e+20, "valence_top_at": "Γ", "distance_to_the_next_valence_band_eV": 0.0}, "ground_state": {"method": "r²SCAN+rVV10", "program": "dft", "energy_above_hull_meV_per_atom": 0, "magnetic_order": "none"}, "notes_on_the_results": {"notes": ["Three bands meet at the valence top, to within 5 meV."], "on_the_method": {"known_error": "We have no test on crystals of molecules or on bands as narrow as its holes', whose masses depend strongly on the functional, and whose real carriers often hop as small polarons."}}, "run_times": {"this_property": ["r²SCAN+rVV10 single point with band energies, 5 runs (2 atoms, 108 k-points): from 6 s (bands at 56 k-points) to 9 s (bands at 320 k-points) on 4 vCPUs (AMD EPYC), summing to 39 s.", "BoltzTraP2, band interpolation and Boltzmann transport (2 atoms, 6 bands, 312 irreducible k-points): 7 s on 4 vCPUs (AMD EPYC).", "Together these used 3.1 vCPU-minutes."]}}